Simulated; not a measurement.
{"formula": "InAlN2", "space_group": "Pna2_1", "property": "piezoelectric response", "method": {"name": "r²SCAN, from the Berry phases and stresses of strained cells, the Born charges and the vibrations at Γ, at 0 K", "program": "dft", "known_error": "In our tests of r²SCAN on three crystals like wurtzite, d₃₃ was 2 to 20% from the measured one, and a soft crystal's coefficients, or those whose electrons' and atoms' parts largely cancel, can be much further off."}, "notes": ["The coefficients are the independent ones of one domain, in Voigt's notation, with x along a and y in the plane of a and b. e is for a held strain, and d for a free crystal.", "The remaining notes are on the crystal's structure and ground state.", "The gap in r²SCAN is typically 20 to 30% too narrow, by our tests."], "structure": {"cell": {"a": 5.714, "b": 6.646, "c": 5.359}, "sites": [["In", "4a", 0.0908, 0.1235, 0], ["Al", "4a", 0.0761, 0.6256, 0.0028], ["N", "4a", 0.0596, 0.6032, 0.3545], ["N", "4a", 0.1042, 0.147, 0.4061]], "relaxed_in": "r²SCAN", "starting_structure": "a calculated one from the Materials Project"}, "values": {"largest_longitudinal_e_C_per_m2": 1.2, "largest_longitudinal_d_pC_per_N": 5.4, "largest_shear_d_pC_per_N": 7.4, "size_of_hydrostatic_d_pC_per_N": 0.0, "largest_longitudinal_g_mV_m_per_N": 49.5, "largest_thickness_coupling_k2_percent": 4.3, "largest_shear_thickness_coupling_k2_percent": 5.6, "largest_clamped_film_e31f_C_per_m2": 0.99, "largest_harvesting_figure_GPa": 9.6, "e_C_per_m2": {"e15": -0.44, "e24": -0.4, "e31": -0.6, "e32": -0.61, "e33": 1.2}, "d_pC_per_N": {"d15": -5.6, "d24": -4.9, "d31": -2.5, "d32": -2.8, "d33": 5.4}, "elastic_constants_GPa": {"C11": 298, "C12": 127, "C13": 94.8, "C22": 298, "C23": 104, "C33": 323, "C44": 82.6, "C55": 78.1, "C66": 93.0}}, "ground_state": {"method": "r²SCAN", "program": "dft", "energy_above_hull_meV_per_atom": 14, "magnetic_order": "none"}, "notes_on_the_results": {"notes": ["The longitudinal e is largest in size along c, at +1.20 C/m². Of that, −0.64 comes from the electrons with the atoms held, and +1.84 from the atoms' shifts.", "A plate's most nearly longitudinal thickness vibration has a coupling k² of up to 4.3%, with the plate's normal along c. Along it, the static permittivity with the cell held is 11.2, and the stiffness against stretching is 323 GPa. A shear thickness vibration's k² is up to 5.6%, with the normal along (x, y, z) = (0.00, 0.56, 0.83). Its motion is along (x, y, z) = (0.00, 0.87, −0.49), with an e of 0.75 C/m² in size and a stiffness at zero field of 99.4 GPa. The static permittivity along that normal is 10.7.", "In a film that its substrate holds in the plane, the transverse coefficient e₃₁,f, which is the charge on its faces for a stretch in the plane, is up to 0.99 C/m² in size, with the film's normal along c. With that normal, e₃₁,f is −0.99 C/m² for a stretch along (x, y, z) = (0.00, 1.00, 0.00), against −0.95 for one across that. Of the −0.99, +0.56 comes from the electrons with the atoms held, and −1.55 from the atoms' shifts. The harvesting figure e₃₁,f²/ε is up to 9.6 GPa, with the normal along c, where the film's relative permittivity is 11.7.", "In size, the largest longitudinal d is 5.4 pC/N, along c. The largest voltage coefficient g of a plate with electrodes on its faces, which is d over the free crystal's permittivity, both along its normal, is 49.5 mV m/N, along c. The largest shear coefficient of any cut is 7.4 pC/N in size, with the field along (x, y, z) = (0.00, 0.52, 0.85), and the shear in a plane that contains the field. The hydrostatic coefficient, which is the polarisation that an equal pressure on all sides gives, is 0.0 pC/N in size. For a field along the polar axis, in whichever sense gives the larger result, the least of the three principal strain coefficients is −2.8 pC/N."]}, "run_times": {"this_property": ["r²SCAN DFPT Γ-point phonons, permittivity and Born charges with their ground state (16 atoms, 72 k-points, further k-points of its own for the field's response): 5 s on one H100 GPU.", "r²SCAN single point with Berry-phase polarisation, 7 runs (16 atoms, 100 k-points): 16 to 49 s each on 4 vCPUs, summing to 3.3 min.", "Together these used 13 vCPU-minutes and 5 s of an H100."]}}